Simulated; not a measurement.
{"formula": "Sr2Pd2ZnGa", "space_group": "Ibam", "property": "plasma frequency and Fermi velocity", "method": {"name": "r²SCAN", "program": "The DFT code and BoltzTraP2 26.3.1", "known_error": "In our tests on 28 metals, its plasma frequencies missed the measured ones by 13% in the median and were mostly too high, most of all in the magnets Fe and FeSn, at 1.7 and 2.6 times the measured."}, "notes": ["BoltzTraP2 interpolated the bands from 2293 irreducible k-points. The sums over the Fermi surface are at 300 K, without spin–orbit coupling. The plasma frequency is Drude's, unscreened. All electrons are taken to have one mean free path λ, which isn't calculated. Correlations that make electrons heavier are left out."], "values": {"plasma_frequency_eV": 3.78, "rms_fermi_velocity_1e5_m_per_s": 4.81, "resistivity_times_mean_free_path_1e-16_ohm_m2": 18.5, "lowest_plasma_frequency_eV": 1.79, "highest_plasma_frequency_eV": 4.7, "resistivity_times_mean_free_path_along_best_axis_1e-16_ohm_m2": 12.3, "resistivity_times_mean_free_path_along_worst_axis_1e-16_ohm_m2": 62.0}, "structure": {"cell": {"a": 6.22, "b": 14.324, "c": 6.439}, "sites": [["Sr", "8j", 0.2463, 0.166, 0], ["Pd", "8j", 0.2429, 0.4098, 0], ["Zn", "4a", 0, 0, 0.25], ["Ga", "4b", 0.5, 0, 0.25]], "relaxed_in": "r²SCAN", "starting_structure": "a calculated one from the Alexandria database"}, "ground_state": {"method": "r²SCAN", "program": "dft", "energy_above_hull_meV_per_atom": 74, "magnetic_order": "none"}, "notes_on_the_results": {"notes": ["The plasma frequency is 4.70 eV along a, 4.19 along c and 1.79 along b, with a root mean square of 3.78. On their own k-mesh, these sums have 0.56 states per eV and atom at the Fermi level.", "The resistivity times λ is 12.3 × 10⁻¹⁶ Ω m² along a, 15.3 along c and 62.0 along b, with a harmonic mean of 18.5."]}, "run_times": {"this_property": ["r²SCAN single point with band energies, 10 runs (12 atoms, 160 k-points): from 18 s (bands at 54 k-points) to 69 s (bands at 320 k-points) on 16 vCPUs, summing to 6.5 min.", "BoltzTraP2, band interpolation and Boltzmann transport, 5 runs (12 atoms, 7 bands): from 3 s (54 irreducible k-points) to 28 s (2,293 irreducible k-points) on 4 vCPUs (Intel Xeon), summing to 44 s.", "Together these used 1.8 vCPU-hours."]}}